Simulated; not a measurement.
{"formula": "Ba2MgCu2", "space_group": "R-3m", "property": "Bader charges", "method": {"name": "r²SCAN+rVV10, with Bader's analysis of the density", "program": "our DFT code", "known_error": "In our tests on over 100 crystals, our DFT code's and VASP's mean charges of an element differed by 0.01 e in the median, and by about 0.3 e at most, in perchlorates, where our DFT code's match a calculation with all the electrons."}, "notes": ["A Bader charge is not an oxidation state: in a salt it's usually smaller, and in an alloy it also counts how the atoms share the space.", "Our own script averages the atoms' charges, and gives any maximum of the density on a bond between two like atoms of a non-metal or metalloid to those atoms."], "caution": "Some of these results are doubtful; see the notes after them.", "values": {"mean_charges_e": null}, "structure": {"cell": {"a": 4.504, "c": 28.613}, "sites": [["Ba", "6c", 0, 0, 0.4273], ["Mg", "3a", 0, 0, 0], ["Cu", "6c", 0, 0, 0.3192]], "relaxed_in": "r²SCAN+rVV10", "starting_structure": "a calculated one from the Alexandria database"}, "ground_state": {"method": "r²SCAN+rVV10", "program": "our DFT code", "energy_above_hull_meV_per_atom": 69, "magnetic_order": "ferromagnetic", "kind_of_order_is_decided_in_this_method": false}, "notes_on_the_results": {"notes": ["A run for this analysis departs from the ground state's: a moment differs by 0.29 μB. So one of the two isn't converged, or they are in different states. For that reason its figures, which follow, don't count as the crystal's values.", "Bader charges, in e, as each element's mean: Ba +0.67, Mg +1.32 and Cu −1.33.", "The atoms' regions have mean volumes, in Å³, of: Ba 50.2, Mg 9.9 and Cu 28.6.", "The remaining notes are on the crystal's structure and ground state.", "The magnetic order is undecided, since a rougher run with opposed spins, which are slight within the atomic spheres, ended near or below parallel spins and wasn't followed up. DFT often gives a metal weak moments that the real one lacks, so this one's may not be real."]}, "run_times": {"this_property": ["Our DFT code, r²SCAN+rVV10 single point with Bader charges (5 atoms, 578 k-points, spin-polarised): 2.2 min on 4 vCPUs (AMD EPYC)."]}}